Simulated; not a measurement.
{"material": "amorphous Al₀.₉Ta₀.₁O₁.₆ on InP", "family": "amorphous insulators on silicon, germanium and other cubic channels", "design": {"channel": "InP", "host": "Al", "guest": "Ta", "share": 0.1, "nitrogen": 0}, "what": "one periodic stack of amorphous Al₀.₉Ta₀.₁O₁.₆ and InP(001), with two interfaces", "formula": "Al58In48Ta6O114P40", "method": "A stack is periodic, with two abrupt interfaces on InP(001), and has no native oxide, interlayer, hydrogen or fixed charge. Both of the channel's faces end in In. The insulator has just enough extra anions to take the electrons of the faces' cut bonds. The insulator was melted and quenched between the faces by the learned potential PET-MAD, with every mass set to 25 u, under restraints that keep the channel whole, its back bonds free of anions, the anions apart and the film unpolarised. Then r²SCAN relaxed it for up to about eight steps at one k-point, with the channel's inner planes held, and lined up the two sides by the potentials at their atoms. The insulator's edges are medians over 6 cells of the glass alone, which PET-MAD quenched and r²SCAN relaxed. They are from PBE0 with 1/ε∞ of exact exchange, in one snapshot of PET-MAD's zero-point and 300 K vibrations. The channel's edges are HSE06's at r²SCAN's lattice, with the valence edge raised as spin–orbit coupling raises r²SCAN's. The code is our DFT code, but for the channel's lattice and spin–orbit shift and the glass's ε∞, which are VASP's.", "check_against_measurements": {"summary": "This method failed its check, against internal photoemission from one group on 12 channels and photoemission from seven groups on silicon. Between channels, a change in the insulator's conduction edge over the channel's valence edge was 0.68 eV off (root mean square), where 0.5 was allowed and predicting no change gives 0.70. A change of insulator was 0.69 eV off for electrons, against 0.64, and 0.87 for holes, against 0.92. Without silica, both were about twice as far off as predicting no change. Against internal photoemission, the conduction edges of insulators other than silica lay 0.5 eV too low on silicon, on average, and 0.5 eV too high on germanium. Barriers for holes were 0.7 eV too high on average, and Al₂O₃'s and HfO₂'s on silicon 0.9 to 2.3 eV too high. Nine of the alloy channels weren't compared, SiGe among them. The channel's gap, which the barrier for electrons subtracts, is unchecked, as are the density, the permittivity and the bonds.", "properties": {}}, "caveats": ["The potential feels no long-range field, and it sets where the ions near the interface end up, and so the interface's dipole. Melting eight pairs again in r²SCAN moved their mean barriers by up to 0.7 eV, and the standard errors leave that out.", "A stack has a gap if r²SCAN gives it over 0.3 eV at its one k-point. The others are averaged in, and the mean is unsound if they are the majority.", "By our own rule, a cell is partly crystallised if its cations' strongest Bragg peak is over half a perfect crystal's. Glassy ones have 0.15 to 0.4 of it, and some lie between.", "The hybrid's gaps of these glasses can miss those of real films by about 2 eV either way. Silica's is 9.9 eV against a measured 8.9 (Afanas'ev and Stesmans, 2000)."], "against_photoemission": "This very pair wasn't compared. In the check's Al₂O₃ on InP, the insulator's conduction edge over the channel's valence edge is within 0.1 eV of one group's measured value, and the barrier for holes is 1.08 eV above what follows from that group's gap of the insulator. This design may miss by another amount.", "this_stack": {"electron_barrier_ev": 3.397, "hole_barrier_ev": 2.432, "r2scan_gap_at_one_k_point_ev": 1.361}, "mean_of_all_stacks": {"electron_barrier_ev": 2.819, "hole_barrier_ev": 3.008, "percent_with_a_gap": 100.0}, "partly_crystallised": false, "strongest_bragg_peak_of_the_cations": 0.215, "mean_atom_of_the_channel_faces": {"bonds_to_insulator_anions": 2.25, "bonds_to_insulator_cations": 0.375, "bonds_along_the_face": 0.0, "share_with_under_four_bonds": 0.062}, "largest_force_left_ev_angstrom": 0.129, "quench_ps": 13.8, "structure_from_learned_potential": {"lattice_angstrom": [[11.81, 0.0, 0.0], [0.0, 11.81, 0.0], [0.0, 0.0, 32.279]], "sites_fractional": [["In", 0.9913, 0.9756, 0.4426], ["In", 0.2287, 0.2582, 0.4596], ["In", 0.9826, 0.4986, 0.4455], ["In", 0.2871, 0.7608, 0.4581], ["In", 0.4785, 0.9834, 0.4515], ["In", 0.7718, 0.2903, 0.4589], ["In", 0.5535, 0.4988, 0.4796], ["In", 0.7476, 0.7694, 0.4583], ["P", 0.1227, 0.3756, 0.4066], ["P", 0.369, 0.1376, 0.4123], ["P", 0.1392, 0.8612, 0.409], ["P", 0.3941, 0.6105, 0.4184], ["P", 0.6227, 0.3824, 0.4128], ["P", 0.8686, 0.1307, 0.4133], ["P", 0.6211, 0.8778, 0.4086], ["P", 0.8609, 0.6367, 0.4095], ["In", 0.9968, 0.2462, 0.3646], ["In", 0.2529, 0.0039, 0.3657], ["In", 0.0005, 0.7479, 0.3647], ["In", 0.2593, 0.5066, 0.3675], ["In", 0.5009, 0.2533, 0.3665], ["In", 0.7486, 0.0032, 0.3653], ["In", 0.4958, 0.7426, 0.3668], ["In", 0.7454, 0.5004, 0.3649], ["P", 0.125, 0.125, 0.3201], ["P", 0.375, 0.375, 0.3201], ["P", 0.125, 0.625, 0.3201], ["P", 0.375, 0.875, 0.3201], ["P", 0.625, 0.125, 0.3201], ["P", 0.875, 0.375, 0.3201], ["P", 0.625, 0.625, 0.3201], ["P", 0.875, 0.875, 0.3201], ["In", 0.0, 0.0, 0.2744], ["In", 0.25, 0.25, 0.2744], ["In", 0.0, 0.5, 0.2744], ["In", 0.25, 0.75, 0.2744], ["In", 0.5, 0.0, 0.2744], ["In", 0.75, 0.25, 0.2744], ["In", 0.5, 0.5, 0.2744], ["In", 0.75, 0.75, 0.2744], ["P", 0.125, 0.375, 0.2287], ["P", 0.375, 0.125, 0.2287], ["P", 0.125, 0.875, 0.2287], ["P", 0.375, 0.625, 0.2287], ["P", 0.625, 0.375, 0.2287], ["P", 0.875, 0.125, 0.2287], ["P", 0.625, 0.875, 0.2287], ["P", 0.875, 0.625, 0.2287], ["In", 0.0, 0.25, 0.1829], ["In", 0.25, 0.0, 0.1829], ["In", 0.0, 0.75, 0.1829], ["In", 0.25, 0.5, 0.1829], ["In", 0.5, 0.25, 0.1829], ["In", 0.75, 0.0, 0.1829], ["In", 0.5, 0.75, 0.1829], ["In", 0.75, 0.5, 0.1829], ["P", 0.125, 0.125, 0.1372], ["P", 0.375, 0.375, 0.1372], ["P", 0.125, 0.625, 0.1372], ["P", 0.375, 0.875, 0.1372], ["P", 0.625, 0.125, 0.1372], ["P", 0.875, 0.375, 0.1372], ["P", 0.625, 0.625, 0.1372], ["P", 0.875, 0.875, 0.1372], ["In", 0.0127, 0.9892, 0.0932], ["In", 0.2612, 0.2399, 0.0924], ["In", 0.0052, 0.4953, 0.0906], ["In", 0.2502, 0.7498, 0.0926], ["In", 0.5062, 0.9965, 0.0911], ["In", 0.7552, 0.2445, 0.0926], ["In", 0.5096, 0.4945, 0.0909], ["In", 0.7511, 0.7431, 0.0903], ["P", 0.134, 0.3602, 0.0469], ["P", 0.3971, 0.1335, 0.0457], ["P", 0.1279, 0.8673, 0.0424], ["P", 0.3924, 0.6391, 0.0493], ["P", 0.6345, 0.3647, 0.0431], ["P", 0.8911, 0.119, 0.0519], ["P", 0.6302, 0.8695, 0.0443], ["P", 0.8772, 0.6177, 0.0426], ["In", 0.0053, 0.2355, 0.0023], ["In", 0.2739, 0.9918, 0.0085], ["In", 0.9941, 0.7459, 0.9944], ["In", 0.2583, 0.5105, 0.016], ["In", 0.5479, 0.2244, 0.9908], ["In", 0.7745, 0.9909, 0.0067], ["In", 0.4848, 0.7782, 0.9954], ["In", 0.7977, 0.4495, 0.0029], ["O", 0.1124, 0.5934, 0.9938], ["Al", 0.095, 0.5666, 0.8245], ["Al", 0.2724, 0.8212, 0.6513], ["Al", 0.8094, 0.239, 0.6843], ["O", 0.0546, 0.2056, 0.7925], ["Al", 0.2306, 0.0777, 0.6827], ["O", 0.6251, 0.9345, 0.5875], ["O", 0.4121, 0.0726, 0.5827], ["O", 0.2484, 0.5975, 0.7062], ["Al", 0.7986, 0.1691, 0.5823], ["O", 0.1699, 0.0365, 0.5701], ["Ta", 0.4595, 0.4982, 0.9251], ["O", 0.9757, 0.7398, 0.7013], ["O", 0.3947, 0.4422, 0.7838], ["O", 0.2944, 0.7556, 0.604], ["O", 0.5244, 0.0004, 0.6592], ["O", 0.8475, 0.5137, 0.6318], ["O", 0.8021, 0.5622, 0.7658], ["O", 0.452, 0.4996, 0.5359], ["Al", 0.9249, 0.6049, 0.6688], ["O", 0.5068, 0.2756, 0.8331], ["O", 0.1634, 0.7866, 0.6855], ["O", 0.486, 0.6394, 0.7239], ["Al", 0.0383, 0.4413, 0.7546], ["Al", 0.2742, 0.0794, 0.608], ["O", 0.8795, 0.8782, 0.4796], ["O", 0.9567, 0.2001, 0.6842], ["Al", 0.2201, 0.4597, 0.69], ["O", 0.9497, 0.6847, 0.6179], ["Al", 0.6381, 0.7201, 0.5376], ["O", 0.0789, 0.449, 0.5382], ["O", 0.3418, 0.0526, 0.7186], ["Al", 0.0132, 0.7131, 0.8788], ["O", 0.2658, 0.0777, 0.9532], ["O", 0.0279, 0.9122, 0.6418], ["O", 0.2604, 0.2906, 0.8207], ["O", 0.6704, 0.3736, 0.5047], ["Al", 0.2898, 0.3398, 0.7694], ["O", 0.9294, 0.1096, 0.6004], ["O", 0.8684, 0.79, 0.7707], ["O", 0.9079, 0.3627, 0.763], ["O", 0.883, 0.334, 0.9683], ["Al", 0.726, 0.1229, 0.7594], ["O", 0.9538, 0.9007, 0.5716], ["O", 0.6365, 0.1592, 0.5899], ["Al", 0.831, 0.7947, 0.7135], ["O", 0.1131, 0.0234, 0.7118], ["Al", 0.1134, 0.6665, 0.7196], ["Al", 0.5443, 0.0464, 0.6108], ["O", 0.7611, 0.7151, 0.9272], ["Al", 0.5954, 0.9349, 0.8751], ["Al", 0.8252, 0.8474, 0.9235], ["O", 0.5793, 0.8797, 0.8214], ["Al", 0.3251, 0.3163, 0.636], ["O", 0.3871, 0.4774, 0.8747], ["O", 0.087, 0.4266, 0.81], ["O", 0.801, 0.8513, 0.6489], ["O", 0.7886, 0.0496, 0.5393], ["O", 0.2924, 0.1348, 0.5071], ["Al", 0.3717, 0.2082, 0.8406], ["O", 0.1775, 0.3847, 0.7362], ["O", 0.2418, 0.6043, 0.8186], ["Al", 0.0516, 0.9219, 0.855], ["Al", 0.9894, 0.3222, 0.5318], ["O", 0.7898, 0.6538, 0.6904], ["Ta", 0.6223, 0.6607, 0.6955], ["O", 0.5118, 0.6484, 0.9537], ["O", 0.3275, 0.1416, 0.8868], ["O", 0.2813, 0.3179, 0.5798], ["O", 0.504, 0.7228, 0.5584], ["O", 0.2414, 0.7554, 0.7588], ["O", 0.3691, 0.0748, 0.8127], ["Al", 0.0448, 0.012, 0.6021], ["O", 0.8809, 0.8789, 0.9741], ["O", 0.1072, 0.6022, 0.4729], ["Al", 0.7714, 0.4259, 0.7496], ["O", 0.5286, 0.1266, 0.9389], ["Ta", 0.1254, 0.5435, 0.9357], ["O", 0.8447, 0.2789, 0.5473], ["O", 0.9785, 0.9733, 0.8148], ["O", 0.4265, 0.5688, 0.6208], ["Al", 0.7415, 0.416, 0.6426], ["Al", 0.8991, 0.6519, 0.7868], ["O", 0.7071, 0.1296, 0.9775], ["Al", 0.1107, 0.2876, 0.8305], ["O", 0.1204, 0.5864, 0.8799], ["O", 0.2871, 0.5214, 0.949], ["O", 0.4654, 0.6514, 0.8181], ["O", 0.1849, 0.3951, 0.6428], ["O", 0.3816, 0.8116, 0.6888], ["Al", 0.7649, 0.4087, 0.5443], ["Al", 0.3241, 0.9857, 0.8544], ["O", 0.4808, 0.3712, 0.9565], ["O", 0.4772, 0.3367, 0.6218], ["Al", 0.0024, 0.215, 0.6307], ["O", 0.9517, 0.6328, 0.838], ["O", 0.5786, 0.1335, 0.7782], ["Ta", 0.9528, 0.2667, 0.9089], ["O", 0.4757, 0.2658, 0.5396], ["O", 0.9165, 0.373, 0.4829], ["O", 0.8249, 0.1746, 0.9097], ["O", 0.8867, 0.1179, 0.7604], ["O", 0.6034, 0.5276, 0.9026], ["Al", 0.8847, 0.9442, 0.7765], ["O", 0.0959, 0.2329, 0.5086], ["O", 0.0466, 0.6034, 0.7689], ["O", 0.9325, 0.3037, 0.8532], ["O", 0.7325, 0.7158, 0.5822], ["Al", 0.9237, 0.8299, 0.6185], ["O", 0.2858, 0.4011, 0.4961], ["O", 0.674, 0.8477, 0.5129], ["Al", 0.9091, 0.2374, 0.7977], ["Al", 0.6211, 0.8918, 0.7687], ["Al", 0.8435, 0.6093, 0.5894], ["O", 0.5003, 0.9489, 0.7468], ["O", 0.0193, 0.68, 0.934], ["Al", 0.1498, 0.0994, 0.522], ["O", 0.0474, 0.1615, 0.9459], ["O", 0.3125, 0.1762, 0.6497], ["O", 0.6325, 0.0865, 0.8687], ["O", 0.637, 0.3843, 0.7643], ["O", 0.6565, 0.6369, 0.4931], ["O", 0.7392, 0.9767, 0.7746], ["O", 0.9467, 0.8505, 0.8888], ["Al", 0.5704, 0.2946, 0.5824], ["Al", 0.373, 0.3743, 0.5416], ["O", 0.5436, 0.0519, 0.5099], ["O", 0.3394, 0.8418, 0.8354], ["O", 0.3646, 0.4085, 0.681], ["Al", 0.4383, 0.9493, 0.6972], ["O", 0.1084, 0.2301, 0.8816], ["Al", 0.6259, 0.1813, 0.8278], ["O", 0.0529, 0.4089, 0.9303], ["O", 0.0345, 0.3104, 0.5901], ["O", 0.2712, 0.9677, 0.6452], ["Al", 0.6275, 0.672, 0.9145], ["Al", 0.4349, 0.0906, 0.762], ["O", 0.0382, 0.5292, 0.697], ["Al", 0.2373, 0.7536, 0.8125], ["Al", 0.0515, 0.8842, 0.6941], ["Al", 0.6903, 0.1023, 0.9218], ["O", 0.7177, 0.1512, 0.7074], ["O", 0.8029, 0.2663, 0.6303], ["O", 0.6181, 0.5053, 0.6668], ["Ta", 0.3745, 0.6463, 0.575], ["O", 0.1729, 0.996, 0.8756], ["O", 0.0335, 0.0191, 0.5044], ["O", 0.4017, 0.2453, 0.7566], ["O", 0.1153, 0.7873, 0.8435], ["O", 0.6737, 0.7933, 0.7298], ["O", 0.7821, 0.3829, 0.6956], ["Al", 0.6796, 0.8221, 0.6192], ["O", 0.7113, 0.9467, 0.9156], ["O", 0.4447, 0.962, 0.8881], ["Al", 0.9829, 0.0918, 0.7214], ["O", 0.3606, 0.8968, 0.4828], ["O", 0.5863, 0.7454, 0.6505], ["O", 0.1204, 0.1198, 0.6368], ["O", 0.5616, 0.7799, 0.8866], ["Al", 0.4794, 0.779, 0.84], ["O", 0.2376, 0.5321, 0.5725], ["Al", 0.1816, 0.1234, 0.9098], ["Al", 0.9058, 0.9582, 0.5252], ["Al", 0.1534, 0.4039, 0.5889], ["Al", 0.3764, 0.5394, 0.8244], ["Al", 0.6562, 0.9793, 0.5353], ["Al", 0.5087, 0.3384, 0.7795], ["Al", 0.4801, 0.4637, 0.6527], ["Al", 0.4263, 0.1236, 0.5314], ["O", 0.9225, 0.9402, 0.7196], ["Ta", 0.1982, 0.5341, 0.5119], ["O", 0.2872, 0.6694, 0.5174], ["O", 0.7592, 0.2118, 0.8069], ["O", 0.4063, 0.9208, 0.973], ["O", 0.842, 0.5311, 0.5454], ["Al", 0.3472, 0.701, 0.7243], ["O", 0.674, 0.4011, 0.5894], ["Al", 0.4066, 0.0454, 0.9314]]}, "structure_after_r2scan": {"lattice_angstrom": [[11.81, 0.0, 0.0], [0.0, 11.81, 0.0], [0.0, 0.0, 32.279]], "sites_fractional": [["In", 0.9815, 0.9771, 0.4438], ["In", 0.2176, 0.2652, 0.4612], ["In", 0.9763, 0.5013, 0.4452], ["In", 0.2773, 0.7637, 0.4586], ["In", 0.4714, 0.991, 0.4525], ["In", 0.7596, 0.298, 0.4617], ["In", 0.5367, 0.5068, 0.4803], ["In", 0.7352, 0.7749, 0.461], ["P", 0.1164, 0.3779, 0.406], ["P", 0.3623, 0.1438, 0.4129], ["P", 0.1315, 0.8651, 0.4097], ["P", 0.3886, 0.6139, 0.419], ["P", 0.615, 0.3854, 0.4128], ["P", 0.8611, 0.1345, 0.4145], ["P", 0.615, 0.8833, 0.4093], ["P", 0.8527, 0.6414, 0.4109], ["In", 0.9934, 0.2435, 0.3653], ["In", 0.2518, 0.0042, 0.3667], ["In", 0.9975, 0.7462, 0.3656], ["In", 0.258, 0.5057, 0.368], ["In", 0.4997, 0.252, 0.3668], ["In", 0.7479, 0.0032, 0.366], ["In", 0.4955, 0.743, 0.3677], ["In", 0.7441, 0.4994, 0.3658], ["P", 0.125, 0.125, 0.3201], ["P", 0.375, 0.375, 0.3201], ["P", 0.125, 0.625, 0.3201], ["P", 0.375, 0.875, 0.3201], ["P", 0.625, 0.125, 0.3201], ["P", 0.875, 0.375, 0.3201], ["P", 0.625, 0.625, 0.3201], ["P", 0.875, 0.875, 0.3201], ["In", 0.0, 0.0, 0.2744], ["In", 0.25, 0.25, 0.2744], ["In", 0.0, 0.5, 0.2744], ["In", 0.25, 0.75, 0.2744], ["In", 0.5, 0.0, 0.2744], ["In", 0.75, 0.25, 0.2744], ["In", 0.5, 0.5, 0.2744], ["In", 0.75, 0.75, 0.2744], ["P", 0.125, 0.375, 0.2287], ["P", 0.375, 0.125, 0.2287], ["P", 0.125, 0.875, 0.2287], ["P", 0.375, 0.625, 0.2287], ["P", 0.625, 0.375, 0.2287], ["P", 0.875, 0.125, 0.2287], ["P", 0.625, 0.875, 0.2287], ["P", 0.875, 0.625, 0.2287], ["In", 0.0, 0.25, 0.1829], ["In", 0.25, 0.0, 0.1829], ["In", 0.0, 0.75, 0.1829], ["In", 0.25, 0.5, 0.1829], ["In", 0.5, 0.25, 0.1829], ["In", 0.75, 0.0, 0.1829], ["In", 0.5, 0.75, 0.1829], ["In", 0.75, 0.5, 0.1829], ["P", 0.125, 0.125, 0.1372], ["P", 0.375, 0.375, 0.1372], ["P", 0.125, 0.625, 0.1372], ["P", 0.375, 0.875, 0.1372], ["P", 0.625, 0.125, 0.1372], ["P", 0.875, 0.375, 0.1372], ["P", 0.625, 0.625, 0.1372], ["P", 0.875, 0.875, 0.1372], ["In", 0.0115, 0.99, 0.093], ["In", 0.2598, 0.2405, 0.0926], ["In", 0.0037, 0.4961, 0.0904], ["In", 0.2489, 0.7506, 0.0925], ["In", 0.505, 0.997, 0.0909], ["In", 0.754, 0.2461, 0.0923], ["In", 0.5088, 0.4951, 0.0908], ["In", 0.7491, 0.7444, 0.0901], ["P", 0.1315, 0.3596, 0.0464], ["P", 0.3937, 0.1329, 0.0455], ["P", 0.1237, 0.8653, 0.0419], ["P", 0.3902, 0.6389, 0.0489], ["P", 0.6319, 0.3647, 0.0424], ["P", 0.8887, 0.1193, 0.0511], ["P", 0.6272, 0.8696, 0.0434], ["P", 0.8732, 0.6164, 0.0427], ["In", 0.9999, 0.2385, 0.0014], ["In", 0.269, 0.9914, 0.0085], ["In", 0.9879, 0.7443, 0.9945], ["In", 0.2535, 0.512, 0.0155], ["In", 0.5424, 0.2235, 0.9908], ["In", 0.7713, 0.9922, 0.0059], ["In", 0.4792, 0.7787, 0.995], ["In", 0.7922, 0.4509, 0.0011], ["O", 0.1051, 0.5907, 0.9933], ["Al", 0.0897, 0.5657, 0.8258], ["Al", 0.2409, 0.8391, 0.6556], ["Al", 0.8003, 0.2521, 0.6863], ["O", 0.0443, 0.221, 0.7831], ["Al", 0.2246, 0.0932, 0.6861], ["O", 0.5997, 0.9429, 0.5873], ["O", 0.3934, 0.0878, 0.5853], ["O", 0.2159, 0.6182, 0.7017], ["Al", 0.783, 0.179, 0.5844], ["O", 0.1565, 0.0463, 0.571], ["Ta", 0.4528, 0.4962, 0.9254], ["O", 0.9636, 0.7128, 0.7061], ["O", 0.386, 0.4433, 0.7846], ["O", 0.2619, 0.7691, 0.6085], ["O", 0.5075, 0.0076, 0.6607], ["O", 0.8322, 0.5203, 0.6328], ["O", 0.7962, 0.5706, 0.7663], ["O", 0.434, 0.5128, 0.5368], ["Al", 0.9128, 0.6009, 0.6719], ["O", 0.4936, 0.2739, 0.833], ["O", 0.1376, 0.8276, 0.6954], ["O", 0.4677, 0.6425, 0.7223], ["Al", 0.0235, 0.4483, 0.7537], ["Al", 0.2531, 0.0975, 0.6105], ["O", 0.8672, 0.8843, 0.4812], ["O", 0.9521, 0.2315, 0.6875], ["Al", 0.1815, 0.4745, 0.6901], ["O", 0.9332, 0.6943, 0.6193], ["Al", 0.6121, 0.7305, 0.5386], ["O", 0.0678, 0.4569, 0.5363], ["O", 0.3312, 0.0532, 0.7209], ["Al", 0.0075, 0.713, 0.8799], ["O", 0.258, 0.0759, 0.9529], ["O", 0.0144, 0.9277, 0.6431], ["O", 0.2455, 0.2878, 0.8183], ["O", 0.6573, 0.3885, 0.5052], ["Al", 0.2811, 0.345, 0.7681], ["O", 0.9144, 0.1229, 0.6019], ["O", 0.8633, 0.7911, 0.7792], ["O", 0.8911, 0.3673, 0.7641], ["O", 0.8796, 0.335, 0.966], ["Al", 0.7157, 0.1249, 0.7588], ["O", 0.948, 0.9121, 0.572], ["O", 0.6202, 0.1682, 0.5928], ["Al", 0.8303, 0.7792, 0.7232], ["O", 0.0966, 0.062, 0.7145], ["Al", 0.1047, 0.7003, 0.7273], ["Al", 0.5256, 0.0549, 0.6126], ["O", 0.753, 0.7146, 0.9282], ["Al", 0.5875, 0.935, 0.8763], ["Al", 0.818, 0.8462, 0.9237], ["O", 0.5713, 0.8811, 0.8228], ["Al", 0.3051, 0.3331, 0.6382], ["O", 0.3798, 0.4744, 0.875], ["O", 0.0742, 0.4282, 0.81], ["O", 0.7852, 0.8743, 0.6411], ["O", 0.7736, 0.0562, 0.5409], ["O", 0.2798, 0.141, 0.5073], ["Al", 0.3575, 0.209, 0.8399], ["O", 0.1666, 0.391, 0.7372], ["O", 0.2367, 0.6034, 0.8192], ["Al", 0.0425, 0.9221, 0.8542], ["Al", 0.9741, 0.3304, 0.5322], ["O", 0.7735, 0.662, 0.6894], ["Ta", 0.6092, 0.6716, 0.6961], ["O", 0.5013, 0.6477, 0.9531], ["O", 0.3177, 0.1428, 0.8864], ["O", 0.2645, 0.3293, 0.5808], ["O", 0.4768, 0.7402, 0.5591], ["O", 0.231, 0.7539, 0.7603], ["O", 0.3582, 0.0748, 0.8127], ["Al", 0.0299, 0.0263, 0.6027], ["O", 0.8772, 0.8792, 0.9733], ["O", 0.1042, 0.6044, 0.4703], ["Al", 0.7571, 0.4358, 0.7508], ["O", 0.5222, 0.1268, 0.9386], ["Ta", 0.1192, 0.5414, 0.9354], ["O", 0.8263, 0.2864, 0.5468], ["O", 0.974, 0.985, 0.8148], ["O", 0.4074, 0.5874, 0.6225], ["Al", 0.7239, 0.4259, 0.6443], ["Al", 0.8933, 0.6515, 0.7918], ["O", 0.7026, 0.1309, 0.9766], ["Al", 0.0957, 0.2881, 0.8281], ["O", 0.1216, 0.5927, 0.8809], ["O", 0.2811, 0.5214, 0.9489], ["O", 0.4622, 0.6499, 0.8196], ["O", 0.1632, 0.405, 0.6423], ["O", 0.3583, 0.8182, 0.6889], ["Al", 0.7477, 0.4184, 0.5467], ["Al", 0.3169, 0.9843, 0.8544], ["O", 0.4741, 0.3708, 0.9576], ["O", 0.4565, 0.3544, 0.6233], ["Al", 0.9872, 0.2319, 0.6319], ["O", 0.9455, 0.6248, 0.8419], ["O", 0.5678, 0.1341, 0.7781], ["Ta", 0.9489, 0.2633, 0.9075], ["O", 0.4623, 0.2762, 0.5419], ["O", 0.9068, 0.3783, 0.4824], ["O", 0.82, 0.1743, 0.9081], ["O", 0.8772, 0.1227, 0.7597], ["O", 0.5967, 0.5264, 0.903], ["Al", 0.8784, 0.9522, 0.7764], ["O", 0.0827, 0.2408, 0.5094], ["O", 0.04, 0.6088, 0.7716], ["O", 0.9309, 0.2982, 0.8498], ["O", 0.7065, 0.7187, 0.5826], ["Al", 0.9125, 0.8411, 0.619], ["O", 0.2765, 0.4084, 0.4966], ["O", 0.6552, 0.8568, 0.5136], ["Al", 0.8881, 0.2449, 0.7986], ["Al", 0.6135, 0.8944, 0.7705], ["Al", 0.8252, 0.6198, 0.5916], ["O", 0.4919, 0.9476, 0.7473], ["O", 0.0113, 0.6775, 0.9343], ["Al", 0.1368, 0.1074, 0.523], ["O", 0.0429, 0.1632, 0.9446], ["O", 0.2977, 0.1927, 0.6533], ["O", 0.6248, 0.0858, 0.8689], ["O", 0.6252, 0.3928, 0.7667], ["O", 0.6345, 0.6479, 0.4938], ["O", 0.7309, 0.981, 0.7757], ["O", 0.9388, 0.85, 0.8883], ["Al", 0.5522, 0.3027, 0.5864], ["Al", 0.3609, 0.3854, 0.544], ["O", 0.5284, 0.0626, 0.511], ["O", 0.3332, 0.84, 0.836], ["O", 0.3387, 0.4296, 0.6816], ["Al", 0.4261, 0.95, 0.6984], ["O", 0.0967, 0.2168, 0.8772], ["Al", 0.612, 0.1794, 0.8281], ["O", 0.0486, 0.4058, 0.9259], ["O", 0.0153, 0.3236, 0.5892], ["O", 0.2521, 0.9843, 0.6477], ["Al", 0.6194, 0.6708, 0.9152], ["Al", 0.4259, 0.0918, 0.7625], ["O", 0.0161, 0.5018, 0.6984], ["Al", 0.2307, 0.7521, 0.8141], ["Al", 0.0327, 0.9321, 0.6962], ["Al", 0.6839, 0.1023, 0.9215], ["O", 0.706, 0.164, 0.7081], ["O", 0.7914, 0.2769, 0.632], ["O", 0.6006, 0.5172, 0.6665], ["Ta", 0.3483, 0.6658, 0.5784], ["O", 0.1665, 0.991, 0.8756], ["O", 0.0205, 0.0279, 0.5044], ["O", 0.3922, 0.2478, 0.7561], ["O", 0.1048, 0.7872, 0.8422], ["O", 0.6673, 0.7892, 0.7354], ["O", 0.7637, 0.3947, 0.6972], ["Al", 0.6625, 0.8332, 0.6183], ["O", 0.7048, 0.9466, 0.916], ["O", 0.4365, 0.9629, 0.8883], ["Al", 0.0022, 0.1639, 0.7346], ["O", 0.3515, 0.9015, 0.4809], ["O", 0.5725, 0.7632, 0.6534], ["O", 0.1058, 0.1372, 0.6352], ["O", 0.5545, 0.7805, 0.8878], ["Al", 0.4737, 0.7782, 0.8411], ["O", 0.2192, 0.545, 0.5736], ["Al", 0.1742, 0.1198, 0.909], ["Al", 0.8931, 0.9675, 0.5265], ["Al", 0.1358, 0.4147, 0.5885], ["Al", 0.3714, 0.5396, 0.8254], ["Al", 0.64, 0.9884, 0.5367], ["Al", 0.4987, 0.3392, 0.78], ["Al", 0.4584, 0.4815, 0.655], ["Al", 0.4116, 0.1342, 0.5335], ["O", 0.9048, 0.9203, 0.7222], ["Ta", 0.1892, 0.5417, 0.5123], ["O", 0.2682, 0.6835, 0.5192], ["O", 0.7441, 0.2136, 0.8075], ["O", 0.4014, 0.9219, 0.9726], ["O", 0.828, 0.5388, 0.5476], ["Al", 0.3314, 0.702, 0.7223], ["O", 0.6576, 0.4076, 0.5914], ["Al", 0.3996, 0.046, 0.9316]]}, "definitions": "The barrier for holes is the channel's valence edge less the insulator's, and that for electrons is the insulator's conduction edge less the channel's. By our own rule, the glass's valence edge passes over one filled level for every 20 anions, which in oxides usually puts it 0.2 to 0.7 eV under the highest, and with nitrogen can put it further. Its conduction edge passes over up to as many empty levels that are spread over fewer than ten atoms.", "run_times": ["r²SCAN and HSE06 on the channel's crystal in our DFT code (8 atoms): 28 s on 16 vCPUs (AMD EPYC).", "melt, quench and vibrations of the glass with PET-MAD, 6 runs (120 atoms): 1,662 to 2,682 s each on 4 vCPUs (AMD EPYC).", "r²SCAN relaxation of the glass in our DFT code, 6 runs (120 atoms): 97 to 299 s each on 16 vCPUs (AMD EPYC, Intel Xeon).", "levels of the glass in our DFT code, once with HSE06 and twice with dielectric-dependent PBE0, 6 runs (120 atoms): 149 to 371 s each on 16 vCPUs (AMD EPYC, Intel Xeon).", "melt and quench of the insulator on the channel with PET-MAD, 10 runs (266 atoms): 840 to 1,699 s each on 16 vCPUs (AMD EPYC, Intel Xeon).", "r²SCAN relaxation of the stack in our DFT code, 10 runs (266 atoms): 179 to 318 s each on 16 vCPUs (AMD EPYC, Intel Xeon)."]}